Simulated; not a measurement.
{"material": "amorphous Sn₆₃Zn₂₀Al₁₇ oxide", "nominal_atomic_percent": {"Al": 6.26, "O": 63.17, "Sn": 23.2, "Zn": 7.37}, "how_its_cells_were_made": "The learned potential PET-MAD-S 1.6 cooled 6 melts of about 99 atoms (starting temperature 3400 to 3600 K) at 74 to 79 K/ps, with its pressure corrected to DFT's, to 45% of their starting temperature, and then to 300 K in a few ps. VASP, in r²SCAN+rVV10 without spin, then relaxed each glass's atoms and volume at 0 K. Springs kept the hot anions from pairing. So fast a quench leaves more disorder than a real glass has, and the composition may really crystallise or unmix.", "cell": "Number 6 of 6. One cell's values scatter about the glass's.", "atoms_in_the_cell": {"Al": 6, "O": 62, "Sn": 23, "Zn": 7}, "structure": {"method": "A learned potential's quench, last relaxed in r²SCAN+rVV10 by our DFT code.", "cubic_cell_side_angstrom": 10.599, "positions_angstrom": {"Al": [[8.66, 2.76, 1.18], [3.02, 6.0, 0.57], [6.47, 4.27, 10.36], [3.03, 7.44, 8.29], [4.49, 8.93, 0.23], [1.04, 3.03, 7.38]], "O": [[1.29, 5.68, 0.72], [3.4, 5.98, 9.45], [7.65, 7.07, 4.58], [3.67, 10.41, 0.92], [9.96, 2.29, 7.44], [0.81, 6.86, 5.82], [6.18, 8.8, 10.41], [9.46, 5.15, 9.13], [3.49, 3.79, 4.8], [2.44, 2.93, 0.99], [7.16, 3.81, 1.34], [8.52, 5.31, 6.45], [5.93, 4.88, 7.05], [1.28, 7.12, 8.56], [0.44, 4.12, 6.05], [0.95, 3.49, 9.15], [6.89, 5.93, 9.93], [3.42, 8.84, 9.4], [6.71, 7.49, 7.6], [9.28, 7.8, 6.97], [5.46, 1.93, 4.91], [8.67, 7.99, 9.56], [0.72, 0.4, 1.0], [6.21, 0.03, 3.3], [5.14, 8.45, 5.59], [9.39, 5.02, 3.99], [5.54, 5.7, 4.24], [8.06, 0.17, 8.47], [7.84, 10.14, 5.41], [3.91, 7.46, 1.03], [4.76, 3.78, 10.0], [9.64, 1.81, 4.88], [3.94, 6.48, 7.05], [2.29, 1.62, 3.6], [10.49, 7.29, 3.27], [1.73, 1.68, 6.34], [8.74, 6.06, 1.63], [4.63, 2.35, 2.12], [5.61, 1.02, 10.02], [6.35, 6.85, 2.06], [8.78, 9.13, 1.34], [1.7, 9.61, 3.91], [2.52, 4.21, 7.19], [1.43, 4.66, 3.47], [3.79, 5.15, 1.98], [7.27, 3.65, 4.1], [0.3, 9.81, 8.98], [5.7, 10.58, 7.33], [7.56, 2.28, 6.6], [10.22, 3.53, 1.53], [1.34, 8.42, 0.88], [10.58, 10.16, 6.22], [7.21, 3.24, 9.15], [9.94, 10.34, 3.46], [4.14, 8.8, 3.29], [2.37, 1.23, 9.62], [3.05, 6.73, 4.42], [3.83, 0.05, 5.22], [2.46, 8.73, 6.95], [9.36, 1.92, 10.36], [4.63, 2.58, 7.46], [8.05, 1.52, 2.22]], "Sn": [[2.03, 5.26, 5.42], [2.96, 3.48, 2.85], [0.73, 0.69, 4.64], [4.0, 1.86, 0.13], [7.6, 7.5, 0.57], [5.83, 6.66, 6.03], [0.15, 9.04, 2.26], [6.37, 1.63, 8.29], [5.88, 10.31, 5.31], [8.26, 6.44, 8.29], [0.74, 2.26, 0.14], [6.36, 2.07, 3.05], [3.12, 8.67, 5.08], [0.0, 5.44, 2.25], [4.21, 4.63, 8.15], [8.92, 0.66, 6.65], [0.48, 8.54, 7.4], [1.86, 9.93, 10.26], [9.16, 3.59, 5.59], [9.52, 6.8, 5.18], [3.59, 1.98, 5.78], [4.48, 6.88, 2.9], [7.43, 5.52, 3.18]], "Zn": [[6.63, 9.22, 8.49], [0.71, 5.5, 9.43], [9.12, 3.27, 8.88], [8.09, 10.26, 2.93], [3.28, 10.55, 2.84], [6.18, 3.51, 5.8], [9.18, 9.98, 9.98]]}}, "density": {"method": "The volume that VASP's r²SCAN+rVV10 gave after the learned potential's quench.", "known_error": "It was 4% from the measured density (root mean square) in 45 oxide glasses and dense films.", "g_per_cm3": 6.06}, "thermal_conductivity": {"method": "Calculated by the harmonic theory of Allen and Feldman, in r²SCAN+rVV10 without spin, by our plane-wave PAW DFT code. That relaxed the cell's atoms again at its volume, to 0.003 eV/Å, and found its force constants by perturbation theory, at 500 eV and Γ. They were interpolated to 4×4×4 wavevectors, with the long-ranged forces of the Born charges. A mode's diffusivity sums its couplings to the others by the heat flux, and we gave that sum's delta function a Gaussian's standard deviation of 1.2 meV, which is four spacings of the lower half of the modes. The modes have Bose–Einstein statistics, and the structure is frozen at every temperature. Anharmonicity, the long free paths of sound waves, any electrons' heat and a film's interfaces are left out.", "known_error": "It usually reads low, and it failed its check on films. For about 55 bulk oxide glasses at room temperature, it gave a median 0.8 of the measured value, and 0.65 to 1.1 for eight in ten. About a quarter of those were measured as diffusivities, which we multiplied by our own heat capacities. For 19 oxide and nitride films the median was 0.8 too, but that range was 0.5 to 1.6, and it predicted the changes between one laboratory's films no better than assuming none. In–Zn and In–Ga–Zn oxides read 0.45 to 0.75, and no oxide of Hf or Zr could be checked. Other temperatures are nearly unchecked, and the cold values can be much lower still, as Si₃N₄'s was at 100 K.", "at_300_k_w_per_m_k": 0.846, "along_x_y_and_z_at_300_k_w_per_m_k": [0.883, 0.805, 0.851], "by_temperature_w_per_m_k": {"100 K": 0.44, "150 K": 0.597, "200 K": 0.709, "250 K": 0.789, "300 K": 0.846, "400 K": 0.918, "500 K": 0.958, "600 K": 0.982}}, "dielectric_response": {"method": "Perturbation theory in r²SCAN+rVV10 by our DFT code, on a shifted 2×2×2 mesh, with the ions' part from the harmonic modes at Γ. One soft mode can dominate that part in a cell.", "known_error": "These weren't themselves checked against measurements. In 356 oxide cells both constants were a median 2% above those of a method in VASP, whose static constant erred by about 25% against measured oxides. That one was 1.6 to 1.8 times too high for five of nine films with much La or Zr, and only 0.4 to 0.6 of the four highest measured constants, those of Nb₂O₅, SrTa₂O₆, LaLuO₃ and a bismuth borate.", "electronic_dielectric_constant": 4.01, "static_dielectric_constant": 14.5, "mean_born_charges_e": {"Al": 2.88, "O": -2.04, "Sn": 4.07, "Zn": 2.22}}, "run_times": ["r²SCAN+rVV10 relaxation, perturbation theory with a field and Allen–Feldman sums in our DFT code (98 atoms): 583 s on 16 vCPUs (AMD EPYC)."]}